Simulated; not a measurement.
{"formula": "KYHgSe3", "space_group": "Cmcm", "property": "band gap", "method": {"name": "HSE06, without phonons or spin–orbit coupling, but for the values that name the coupling", "program": "dft", "known_error": "In our tests on 150 semiconductors to which it gave 1 to 4 eV, HSE06 missed the measured gap by 0.3 eV on average, and was up to about 1 eV too narrow in ionic ones."}, "notes": ["The change that spin–orbit coupling makes to the gap is from HSE06 made self-consistent with it.", "In our tests on 16 gaps under 4 eV, HSE06 with the coupling was 0.2 eV narrower than measured on average, and it can be 1 eV narrower in an ionic crystal."], "values": {"band_gap_eV": 2.21, "gap_type": "direct", "valence_top_at": "Γ", "conduction_bottom_at": "Γ", "least_direct_gap_eV": 2.21, "band_gap_with_spin_orbit_eV": 2.1, "least_direct_gap_with_spin_orbit_eV": 2.1}, "structure": {"cell": {"a": 4.201, "b": 14.551, "c": 11.001}, "sites": [["K", "4c", 0, 0.2518, 0.25], ["Y", "4a", 0, 0, 0], ["Hg", "4c", 0, 0.5457, 0.25], ["Se", "4c", 0, 0.9272, 0.25], ["Se", "8f", 0, 0.367, 0.5449]], "relaxed_in": "r²SCAN+rVV10", "starting_structure": "a calculated one from the Open Quantum Materials Database"}, "ground_state": {"method": "r²SCAN+rVV10", "program": "dft", "energy_above_hull_meV_per_atom": 41, "band_gap_eV": 1.7, "band_gap_with_spin_orbit_eV": 1.6, "magnetic_order": "none"}, "run_times": {"this_property": ["HSE06 single point with band energies (12 atoms, 24 k-points, bands at 2 k-points): 10 s on 16 vCPUs (AMD EPYC).", "HSE06 single point (12 atoms, 12 k-points): 7 s on 16 vCPUs (AMD EPYC).", "HSE06+SOC single point (12 atoms, 12 k-points): 27 s on 16 vCPUs (AMD EPYC).", "Together these used 12 vCPU-minutes."]}}